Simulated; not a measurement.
{"material": "amorphous SiO₂/largely crystalline HfO₂ with an oxide layer of 75% Lu and 25% V", "family": "dipole layers between amorphous silica and largely crystalline hafnia", "design": {"dopant": "Lu", "codopant": "V", "share": 25}, "added_cations_1e14_per_cm2": {"Lu": 5.44, "V": 1.81}, "method": "Learned potentials made this structure. NEP89 quenched the two films, and PET-MAD relaxed them, and then, with every mass set to 25 u, melted the middle of the stack at 5000 K, held it at 3200 K for 4.5 ps, cooled it to 1400 K in 9 ps and then to 100 K, and relaxed it. r²SCAN at 500 eV (PAW, Γ point, dipole correction) then relaxed it for up to 12 steps, towards 0.12 eV/Å. Atoms tagged 0 stayed where the potentials put them, and those tagged 2 moved as one body. The undoped stacks' and crystalline oxides' values were calculated beforehand in the DFT code, with the same PAW files. A threshold shift is the vacuum step of a blank, which is the same stack with a layer of HfO₂, less this stack's.", "check_against_measurements": "This method missed its check: for six elements, differences between mean shifts were 0.32 V off, where 0.25 was allowed and predicting no change gives 0.44. That supports a large change's direction, and not its size. The other quantities are unchecked. No measured shift was compared for Lu. No measured shift was compared for V.", "limits": "There is no silicon channel, gate metal or fixed charge, and the layer was put at the interface by hand. The potentials have no explicit long-range electrostatics. PET-MAD's energies favour large dipoles more than r²SCAN's do, so it probably exaggerates differences between layers. The slab's free faces can set its gap. The melt's height is fixed by an assumed volume for each oxide, which the added thickness mostly repeats.", "note": "This is one small glass. Its step scatters from glass to glass by 0.6 to 1.2 V, depending on the layer, so only the mean of many is a prediction. A state's shares are as the DFT code divides it among the atoms, and another division would give other shares.", "zero_of_the_shifts": "The blank only adds HfO₂ to HfO₂, which should shift nothing, yet its vacuum step lies 0.26 ± 0.05 V from that of the stack with no layer, for an unknown cause. So the zero of these shifts is unsure by about that much, and those from the blank were mostly more negative than the measured ones. This layer's mean shift is negative from the blank and positive from the stack with no layer, so the calculation doesn't show which way it moves a threshold.", "threshold_shift_of_all_cells_V": {"mean": -0.107, "standard_error": 0.081, "cells": 127, "mean_from_the_stack_with_no_layer": 0.166}, "r2SCAN": {"vacuum_step_hafnia_less_silica_eV": -0.987, "slab_gap_eV": 1.992, "highest_filled_state_shares": {"O": 0.92, "Si": 0.0, "Hf": 0.02, "V": 0.0, "Lu": 0.06}, "lowest_empty_state_shares": {"O": 0.26, "Si": 0.0, "Hf": 0.02, "V": 0.71, "Lu": 0.02}, "threshold_shift_V": -0.842, "largest_force_left_eV_per_angstrom": 0.088, "dopants": {"Lu": {"effective_coordination_number": 5.12, "oxygen_bond_angstrom": 2.199, "share_of_its_oxygens_on_Si": 0.5, "share_of_its_oxygens_on_Hf": 0.46}, "V": {"effective_coordination_number": 4.1, "oxygen_bond_angstrom": 1.747, "share_of_its_oxygens_on_Si": 0.22, "share_of_its_oxygens_on_Hf": 0.56}}, "Si_O_Si_bridges": 42, "oxygens_on_one_Si": 12, "O_O_bonds": 0}, "structure_from_the_learned_potentials": {"cell_angstrom": [10.5, 10.5, 29.0], "elements": "O O Si O O Si O O O O Si Si O Si O O Si Si Si O Si O O O Si Si O O O O Si Si O O O O Si O O O O O Si O Si Si O Si O O O O Si O O O O O O O O Si O Si Si Si O O Si O O O O O Hf O O O O O O Hf Hf Hf Hf O Hf Hf O O O O O O O Hf O Hf O O O O O O Hf O Hf Hf O O Hf O Hf O O O O O Hf Hf Hf O O Hf O O O Hf O O O Hf Hf O O Hf O O O O Hf Hf O O O V O Lu O O O O O Lu Lu O Lu Lu V O Lu O O O O O", "tags": "1001110011011110011100101001010001101000000101000011000101100111111101012112212121111221111122222121122112221122212211111111222211122122121122221111111111111111111111", "positions_angstrom": [[0.06, 3.394, 11.178], [4.109, 6.675, 7.299], [1.584, 4.051, 7.822], [0.149, 9.777, 9.76], [7.479, 5.704, 10.843], [1.428, 4.159, 10.985], [2.352, 7.379, 5.546], [8.678, 5.124, 7.439], [2.795, 1.488, 10.112], [8.629, 3.496, 9.504], [1.629, 8.667, 6.266], [8.082, 6.409, 12.159], [1.171, 7.961, 13.084], [1.449, 8.851, 9.446], [6.652, 0.411, 12.587], [1.655, 8.47, 7.892], [7.398, 9.168, 8.355], [5.391, 7.667, 12.169], [9.287, 10.091, 10.636], [4.269, 4.154, 18.398], [3.836, 0.393, 6.124], [2.869, 3.189, 7.354], [5.195, 6.917, 10.756], [0.127, 3.354, 7.658], [4.022, 4.283, 15.441], [7.943, 5.652, 6.075], [7.91, 9.407, 5.255], [1.232, 7.563, 10.399], [6.96, 10.434, 7.435], [5.151, 0.318, 10.164], [5.672, 6.67, 7.719], [6.789, 10.482, 5.814], [5.194, 10.15, 5.574], [2.905, 9.529, 9.712], [7.059, 7.692, 12.512], [5.534, 3.272, 6.48], [0.764, 7.029, 11.865], [0.074, 8.82, 5.778], [6.182, 8.06, 8.414], [6.534, 6.389, 6.387], [7.602, 4.289, 5.203], [2.514, 9.981, 5.872], [3.943, 3.288, 6.124], [9.173, 1.2, 10.552], [9.007, 8.393, 5.981], [5.28, 0.212, 11.816], [3.984, 0.674, 7.729], [2.973, 6.073, 6.293], [8.116, 2.613, 7.106], [3.692, 1.853, 5.37], [8.282, 3.045, 12.201], [1.776, 4.36, 9.434], [9.042, 3.619, 7.953], [3.614, 4.779, 5.47], [7.008, 1.477, 5.17], [2.501, 3.258, 11.872], [8.846, 6.849, 5.428], [1.527, 0.83, 12.572], [5.17, 4.348, 11.083], [8.65, 8.45, 7.579], [5.913, 5.393, 8.687], [3.733, 0.381, 9.336], [9.353, 9.613, 12.176], [9.127, 2.751, 10.842], [2.668, 1.586, 11.752], [5.936, 5.493, 10.315], [9.641, 6.721, 11.899], [2.776, 5.241, 14.835], [7.038, 2.917, 5.94], [7.967, 9.513, 9.831], [1.665, 5.462, 7.044], [4.108, 1.196, 12.394], [0.5, 6.023, 23.824], [4.806, 5.458, 16.319], [2.748, 4.186, 19.65], [8.14, 7.765, 21.815], [5.42, 0.769, 22.01], [0.496, 6.07, 16.821], [8.184, 2.513, 23.77], [1.6, 0.894, 18.016], [0.494, 2.524, 23.829], [3.081, 7.823, 19.646], [2.926, 0.78, 19.661], [5.48, 5.924, 18.383], [8.028, 7.843, 19.574], [0.493, 9.526, 23.83], [6.892, 4.264, 23.397], [5.912, 9.172, 17.064], [7.281, 1.669, 17.843], [3.168, 2.948, 15.941], [4.913, 3.868, 14.18], [4.223, 7.597, 17.982], [8.14, 4.262, 21.812], [8.184, 9.51, 23.776], [5.419, 4.269, 22.007], [1.642, 7.775, 23.401], [0.169, 0.771, 22.013], [8.034, 0.732, 19.639], [2.89, 7.78, 21.814], [4.104, 2.442, 20.184], [6.868, 7.443, 17.863], [8.14, 0.761, 21.817], [5.419, 7.772, 22.009], [9.349, 2.472, 20.044], [8.014, 4.356, 19.724], [0.167, 7.774, 22.014], [4.304, 2.52, 22.296], [6.89, 7.765, 23.4], [10.146, 4.024, 14.118], [9.769, 7.779, 18.234], [1.64, 0.774, 23.404], [8.189, 6.009, 23.77], [9.555, 2.518, 22.299], [6.818, 6.065, 19.964], [5.743, 2.517, 23.824], [2.935, 9.526, 23.775], [6.132, 8.123, 15.319], [4.005, 9.548, 20.199], [0.226, 2.499, 18.495], [0.379, 9.591, 17.702], [8.495, 1.357, 16.205], [4.289, 0.983, 18.075], [9.314, 6.131, 20.121], [5.584, 2.581, 18.615], [2.891, 4.272, 21.811], [2.94, 6.024, 23.765], [2.938, 2.527, 23.773], [9.557, 6.018, 22.298], [1.21, 9.81, 15.923], [1.528, 6.186, 19.361], [1.685, 9.149, 19.103], [9.553, 9.521, 22.302], [6.889, 0.764, 23.401], [6.808, 2.505, 20.156], [5.747, 6.018, 23.821], [4.307, 6.021, 22.293], [1.626, 2.446, 20.01], [0.169, 4.269, 22.013], [6.751, 4.267, 18.147], [6.884, 9.661, 19.025], [1.645, 4.272, 23.399], [4.303, 9.521, 22.3], [5.742, 9.517, 23.828], [2.89, 0.778, 21.818], [4.089, 9.464, 16.124], [0.032, 6.083, 18.432], [7.911, 5.454, 13.48], [2.986, 0.734, 16.336], [4.047, 6.004, 20.118], [9.207, 0.001, 14.838], [9.499, 0.54, 18.007], [10.272, 2.504, 16.473], [7.868, 2.886, 14.986], [7.412, 9.582, 14.003], [0.452, 9.886, 13.66], [9.178, 9.537, 20.206], [3.925, 4.818, 12.681], [1.099, 4.178, 15.864], [8.548, 3.826, 13.751], [4.554, 6.831, 13.271], [4.165, 7.341, 15.352], [9.636, 4.476, 18.4], [4.848, 9.164, 12.209], [1.562, 5.543, 11.86], [6.921, 10.5, 15.95], [1.588, 3.924, 17.982]]}, "structure_after_r2SCAN": {"cell_angstrom": [10.5, 10.5, 29.0], "elements": "O O Si O O Si O O O O Si Si O Si O O Si Si Si O Si O O O Si Si O O O O Si Si O O O O Si O O O O O Si O Si Si O Si O O O O Si O O O O O O O O Si O Si Si Si O O Si O O O O O Hf O O O O O O Hf Hf Hf Hf O Hf Hf O O O O O O O Hf O Hf O O O O O O Hf O Hf Hf O O Hf O Hf O O O O O Hf Hf Hf O O Hf O O O Hf O O O Hf Hf O O Hf O O O O Hf Hf O O O V O Lu O O O O O Lu Lu O Lu Lu V O Lu O O O O O", "tags": "1001110011011110011100101001010001101000000101000011000101100111111101012112212121111221111122222121122112221122212211111111222211122122121122221111111111111111111111", "positions_angstrom": [[0.163, 3.277, 11.128], [4.109, 6.675, 7.299], [1.584, 4.051, 7.822], [0.193, 9.776, 9.751], [7.58, 5.744, 10.735], [1.481, 4.128, 10.963], [2.352, 7.379, 5.546], [8.678, 5.124, 7.439], [2.86, 1.52, 10.093], [8.662, 3.502, 9.504], [1.629, 8.667, 6.266], [8.167, 6.482, 12.034], [1.276, 7.916, 13.022], [1.501, 8.867, 9.436], [6.804, 0.446, 12.414], [1.655, 8.47, 7.892], [7.398, 9.168, 8.355], [5.492, 7.732, 12.043], [9.32, 10.082, 10.604], [4.545, 4.246, 18.062], [3.836, 0.393, 6.124], [2.869, 3.189, 7.354], [5.218, 6.828, 10.729], [0.127, 3.354, 7.658], [4.281, 4.373, 15.189], [7.943, 5.652, 6.075], [7.91, 9.407, 5.255], [1.339, 7.554, 10.352], [6.96, 10.434, 7.435], [5.229, 0.377, 10.063], [5.672, 6.67, 7.719], [6.789, 10.482, 5.814], [5.194, 10.15, 5.574], [2.946, 9.557, 9.707], [7.155, 7.779, 12.311], [5.534, 3.272, 6.48], [0.842, 7.014, 11.796], [0.074, 8.82, 5.778], [6.182, 8.06, 8.414], [6.534, 6.389, 6.387], [7.602, 4.289, 5.203], [2.514, 9.981, 5.872], [3.943, 3.288, 6.124], [9.184, 1.186, 10.526], [9.007, 8.393, 5.981], [5.409, 0.268, 11.701], [3.984, 0.674, 7.729], [2.973, 6.073, 6.293], [8.116, 2.613, 7.106], [3.692, 1.853, 5.37], [8.344, 3.124, 12.149], [1.814, 4.365, 9.418], [9.042, 3.619, 7.953], [3.614, 4.779, 5.47], [7.008, 1.477, 5.17], [2.611, 3.298, 11.844], [8.846, 6.849, 5.428], [1.702, 0.882, 12.579], [5.339, 4.243, 11.012], [8.65, 8.45, 7.579], [5.913, 5.393, 8.687], [3.775, 0.402, 9.319], [9.43, 9.59, 12.135], [9.182, 2.736, 10.816], [2.815, 1.641, 11.728], [6.039, 5.444, 10.283], [9.724, 6.756, 11.772], [3.02, 5.339, 14.621], [7.038, 2.917, 5.94], [7.992, 9.498, 9.822], [1.665, 5.462, 7.044], [4.264, 1.249, 12.334], [0.83, 6.122, 23.453], [5.103, 5.537, 16.03], [3.034, 4.306, 19.296], [8.47, 7.863, 21.445], [5.749, 0.868, 21.64], [0.773, 6.19, 16.454], [8.514, 2.611, 23.399], [1.877, 0.963, 17.707], [0.824, 2.622, 23.458], [3.374, 7.918, 19.304], [3.248, 0.874, 19.305], [5.796, 6.018, 18.056], [8.339, 7.928, 19.227], [0.822, 9.624, 23.46], [7.222, 4.362, 23.026], [6.14, 9.314, 16.804], [7.571, 1.76, 17.562], [3.408, 3.047, 15.668], [5.123, 3.959, 13.898], [4.493, 7.676, 17.615], [8.47, 4.36, 21.441], [8.514, 9.608, 23.405], [5.749, 4.367, 21.636], [1.972, 7.873, 23.031], [0.499, 0.87, 21.642], [8.324, 0.824, 19.312], [3.22, 7.879, 21.444], [4.415, 2.527, 19.828], [7.141, 7.564, 17.561], [8.47, 0.859, 21.446], [5.749, 7.87, 21.638], [9.659, 2.584, 19.691], [8.318, 4.435, 19.364], [0.497, 7.872, 21.644], [4.634, 2.618, 21.926], [7.22, 7.863, 23.029], [10.255, 4.193, 13.903], [10.058, 7.849, 17.887], [1.97, 0.872, 23.034], [8.519, 6.107, 23.4], [9.885, 2.617, 21.928], [7.145, 6.146, 19.625], [6.073, 2.616, 23.453], [3.265, 9.624, 23.404], [6.346, 8.233, 15.091], [4.324, 9.641, 19.819], [0.538, 2.581, 18.163], [0.632, 9.662, 17.44], [8.764, 1.431, 15.957], [4.585, 1.083, 17.712], [9.652, 6.213, 19.755], [5.872, 2.684, 18.284], [3.221, 4.37, 21.44], [3.27, 6.122, 23.395], [3.268, 2.625, 23.402], [9.887, 6.116, 21.927], [1.472, 9.826, 15.664], [1.841, 6.281, 19.002], [1.966, 9.219, 18.796], [9.883, 9.619, 21.931], [7.219, 0.862, 23.031], [7.099, 2.621, 19.83], [6.077, 6.116, 23.45], [4.637, 6.119, 21.922], [1.941, 2.55, 19.661], [0.499, 4.367, 21.642], [7.033, 4.357, 17.804], [7.172, 9.762, 18.737], [1.975, 4.37, 23.029], [4.633, 9.62, 21.929], [6.072, 9.615, 23.457], [3.22, 0.876, 21.447], [4.316, 9.588, 15.844], [0.33, 6.151, 18.073], [7.977, 5.592, 13.39], [3.22, 0.839, 15.99], [4.373, 6.112, 19.76], [9.429, -0.0, 14.696], [9.783, 0.647, 17.707], [10.586, 2.542, 16.132], [8.039, 3.044, 14.913], [7.619, 9.616, 13.81], [0.637, 9.869, 13.566], [9.519, 9.627, 19.827], [4.04, 4.949, 12.482], [1.329, 4.275, 15.546], [8.64, 3.974, 13.648], [4.686, 6.929, 13.171], [4.344, 7.451, 15.212], [9.902, 4.574, 17.997], [4.939, 9.222, 12.033], [1.593, 5.522, 11.808], [7.124, 10.635, 15.691], [1.84, 4.06, 17.653]]}, "run_times": ["melt and quench of 2 cells with the learned potential PET-MAD, 64 runs (166 atoms): 2,154 to 5,784 s each on 4 vCPUs (AMD EPYC, Intel Xeon).", "r²SCAN relaxation, 128 runs (166 atoms): 105 to 1,331 s each on 16 vCPUs (AMD EPYC, Intel Xeon).", "HSE06 single point, 4 runs (166 atoms): 448 to 877 s each on 16 vCPUs (AMD EPYC, Intel Xeon)."]}